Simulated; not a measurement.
{"formula": "TaNi2B2", "space_group": "Cmc2_1", "property": "orbital make-up of the electronic states", "method": {"name": "r²SCAN, with Löwdin's projections of the states", "program": "our DFT code", "known_error": "In our tests on 61 crystals, our DFT code and VASP agreed within 0.05 eV on a centre and 1 point on a share nine times in ten, but another choice of orbitals often changes a share by 10 to 60% of itself, and typically moves a centre by 0.1 eV, or by 0.3 for an early metal's d and 0.7 for a metal's p."}, "notes": ["Our DFT code projects the states on free atoms' orbitals, made orthogonal by Löwdin's method, and our own script averages over energy, so counts and shares are approximate.", "A shell's centre is the mean energy of the middle 80% of its filled states, over all its element's atoms, and its marks are the means around their 10% and 90% points. Its count includes its share of the bonds, so a formally empty shell has one too.", "Energies are from the Fermi level, and states are counted down to −12 eV, or −17 for Ta 5d and B 2p. A shell may have gaps between its marks, so its centre is a mean and needn't be a level. Weight in a distant band can pull a mark far out, and the centre too.", "Densities of states are of both spins, and are converged to about 5%, except beside narrow peaks and in dips. Those at the Fermi level are averaged over about 0.1 eV, so beside a steep edge they take in its tail.", "The rest of the states lies in shells that aren't named, such as most elements' outer s, or in no orbital, as between the atoms. Most metals' empty p shells aren't projected on, so their neighbours' counts and shares take in part of that weight.", "These states are calculated without spin–orbit coupling, which would split Ta 5d."], "caution": "The crystal's structure or ground state is in some doubt; see the notes after the results.", "values": {"filled_shells": {"Ta 5d": {"electrons_per_atom": 3.9, "centre_eV": -3.41, "lower_mark_eV": -7.8, "upper_mark_eV": -0.5}, "Ni 3d": {"electrons_per_atom": 8.7, "centre_eV": -2.82, "lower_mark_eV": -5.1, "upper_mark_eV": -1.0}, "B 2p": {"electrons_per_atom": 2.8, "centre_eV": -4.71, "lower_mark_eV": -8.4, "upper_mark_eV": -1.3}}, "states_at_the_fermi_level_per_eV_per_atom": 0.48, "mean_states_per_eV_per_atom_in_ranges_from_the_fermi_level": {"−1.5 to 0 eV": 0.66, "−0.3 to 0 eV": 0.56, "0 to 0.3 eV": 0.34, "0 to 1.5 eV": 0.36}, "shares_at_the_fermi_level_percent": {"Ni 3d": 50, "Ta 5d": 31, "B 2p": 15, "the rest": 4}, "states_at_the_fermi_level_per_eV_per_atom_of_its_element": {"Ta 5d": 0.74, "Ni 3d": 0.59, "B 2p": 0.18}}, "structure": {"cell": {"a": 3.228, "b": 9.584, "c": 6.242}, "sites": [["Ta", "4a", 0, 0.0851, 0], ["Ni", "4a", 0, 0.189, 0.3928], ["Ni", "4a", 0, 0.382, 0.1518], ["B", "4a", 0, 0.2614, 0.6988], ["B", "4a", 0, 0.4341, 0.8095]], "relaxed_in": "r²SCAN", "starting_structure": "a calculated one from the Alexandria database"}, "ground_state": {"method": "r²SCAN", "program": "our DFT code", "energy_above_hull_meV_per_atom": 35, "magnetic_order": "none"}, "notes_on_the_results": {"notes": ["Within 1.5 eV of the Fermi level the density of states, per eV and atom and averaged over about 0.1 eV, is highest (1.22) at the lower end of that range. Within 1.5 eV of the Fermi level it is lowest (0.28) at +0.30 eV.", "The remaining notes are on the crystal's structure and ground state.", "Another structure of this formula, one from Alexandria in space group I4/mmm, lies 15 meV per atom below the crystal."]}, "run_times": {"this_property": ["Our DFT code, r²SCAN single point with density of states (10 atoms, 864 k-points, 4,851-point k-mesh for the density of states): 75 s on 16 vCPUs (Intel Xeon)."]}}